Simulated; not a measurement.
{"material": "amorphous Zr₀.₆Si₀.₄O₂ on monolayer WSe₂", "family": "amorphous insulators on monolayer channels", "design": {"channel": "WSe2", "host": "Zr", "guest": "Si", "share": 0.4, "nitrogen": 0}, "what": "one cell of amorphous Zr₀.₆Si₀.₄O₂", "formula": "Zr21O70Si14", "method": "Quenched from the melt with the learned potential PET-MAD, which also gave the vibrations, and relaxed with its cell in r²SCAN (our DFT code). The gap with vibrations is from one snapshot, so its difference from the gap at rest is noisy. A gap is at Γ. It passes over one filled level for every 20 anions, and up to as many empty ones that are spread over fewer than ten atoms. The optical permittivity is from r²SCAN in VASP.", "check_against_measurements": {"summary": "This method failed its check, against 20 barriers for holes by photoemission on MoS₂ and WS₂ of one or more layers. A change of insulator was 1.31 eV off (root mean square), where 0.5 was allowed and predicting no change gives 1.28. The values were 1.0 eV off, and the worst, one each of TiO₂ and ZnO, 2.5 eV. Three changes of channel on silica were 0.95 eV off, against 0.57. Six conduction edges by internal photoemission were from 0.4 eV too low to 1.4 eV too high. These figures are from before hydrogen was tethered to the anions in the melt. The channel's gap, which the barrier for electrons subtracts, is unchecked, as are the density, the permittivity and the bonds.", "properties": {}}, "caveats": ["By our own rule, a cell is partly crystallised if its cations' strongest Bragg peak is over half a perfect crystal's. Glassy ones have 0.15 to 0.4 of it, and some lie between.", "The hybrid's gaps of these glasses can miss those of real films by about 2 eV either way. Silica's is 9.9 eV against a measured 8.9 (Afanas'ev and Stesmans, 2000)."], "quench_ps": 13.8, "partly_crystallised": false, "density_g_cm3": 3.739, "optical_permittivity_zz": 3.292, "gap_ev": {"r2scan": 4.658, "hse06": 5.81, "dielectric_dependent_pbe0": 7.122, "dielectric_dependent_pbe0_with_vibrations": 6.699}, "cations": {"Si": {"anions_around": 4.0, "median_bond_angstrom": 1.621}, "Zr": {"anions_around": 5.857, "median_bond_angstrom": 2.119}}, "largest_force_left_ev_angstrom": 0.037, "structure_from_learned_potential": {"lattice_angstrom": [[11.513, 0.0, 0.0], [0.0, 11.513, 0.0], [0.0, 0.0, 11.513]], "sites_fractional": [["O", 0.551, 0.5058, 0.6151], ["O", 0.5579, 0.9398, 0.8376], ["O", 0.9357, 0.1328, 0.9033], ["O", 0.8573, 0.3198, 0.0092], ["O", 0.7105, 0.4024, 0.3751], ["O", 0.1895, 0.5893, 0.6364], ["Si", 0.3804, 0.2305, 0.7793], ["Zr", 0.9542, 0.6032, 0.1986], ["Zr", 0.8117, 0.2263, 0.615], ["Si", 0.2307, 0.5682, 0.0664], ["Si", 0.6708, 0.5055, 0.2818], ["Si", 0.6383, 0.8514, 0.5019], ["Zr", 0.5726, 0.3986, 0.7606], ["O", 0.7765, 0.5952, 0.3118], ["O", 0.7057, 0.1499, 0.9378], ["O", 0.3336, 0.5728, 0.1704], ["Zr", 0.5324, 0.0735, 0.9428], ["O", 0.6006, 0.9801, 0.0688], ["O", 0.7401, 0.2159, 0.1857], ["Zr", 0.6332, 0.9194, 0.2187], ["O", 0.392, 0.827, 0.0713], ["O", 0.5101, 0.3025, 0.3009], ["Zr", 0.6905, 0.8487, 0.7821], ["Si", 0.9938, 0.1387, 0.4192], ["O", 0.8093, 0.0002, 0.2218], ["O", 0.2956, 0.7754, 0.7763], ["O", 0.9596, 0.7653, 0.2478], ["O", 0.103, 0.2225, 0.396], ["O", 0.9601, 0.1527, 0.1266], ["O", 0.0908, 0.2774, 0.9953], ["Zr", 0.4049, 0.6642, 0.8593], ["Zr", 0.0477, 0.4786, 0.6718], ["O", 0.5615, 0.0744, 0.2891], ["Zr", 0.8662, 0.4953, 0.446], ["O", 0.9521, 0.6122, 0.5546], ["O", 0.3183, 0.9918, 0.2244], ["O", 0.6451, 0.7365, 0.1412], ["O", 0.7155, 0.3459, 0.7056], ["Si", 0.1806, 0.3536, 0.9197], ["O", 0.9789, 0.4835, 0.3294], ["O", 0.2466, 0.4425, 0.0064], ["O", 0.6988, 0.895, 0.6194], ["O", 0.1805, 0.3764, 0.5956], ["Zr", 0.6919, 0.603, 0.018], ["O", 0.2086, 0.1404, 0.6197], ["O", 0.6744, 0.4584, 0.1466], ["O", 0.0028, 0.7567, 0.8988], ["Si", 0.3146, 0.9433, 0.0901], ["O", 0.9495, 0.1398, 0.5496], ["O", 0.2696, 0.8054, 0.4245], ["Si", 0.8104, 0.0808, 0.8658], ["O", 0.0822, 0.7887, 0.6414], ["O", 0.5308, 0.2211, 0.0776], ["Zr", 0.3899, 0.4293, 0.2819], ["O", 0.6189, 0.7089, 0.5182], ["O", 0.4014, 0.313, 0.6656], ["O", 0.9169, 0.3839, 0.5749], ["O", 0.7874, 0.1093, 0.7324], ["O", 0.5078, 0.6349, 0.9987], ["O", 0.5356, 0.5527, 0.2888], ["Si", 0.8532, 0.1349, 0.2114], ["O", 0.1131, 0.4169, 0.8173], ["O", 0.5084, 0.2439, 0.8415], ["O", 0.7985, 0.9431, 0.8813], ["O", 0.7647, 0.6979, 0.8843], ["O", 0.3966, 0.6538, 0.5776], ["Zr", 0.2434, 0.242, 0.487], ["Zr", 0.2484, 0.7659, 0.591], ["Zr", 0.6528, 0.2202, 0.348], ["Zr", 0.1587, 0.8299, 0.8828], ["O", 0.0162, 0.0114, 0.3643], ["O", 0.1919, 0.9131, 0.03], ["Si", 0.9619, 0.2269, 0.005], ["Zr", 0.3725, 0.9427, 0.4014], ["O", 0.4865, 0.8368, 0.2815], ["Si", 0.955, 0.7487, 0.6013], ["O", 0.7156, 0.8742, 0.3842], ["Si", 0.5351, 0.6457, 0.6116], ["O", 0.94, 0.5621, 0.7884], ["O", 0.3504, 0.1265, 0.4012], ["O", 0.3355, 0.415, 0.442], ["Si", 0.9006, 0.6866, 0.8329], ["O", 0.3028, 0.9394, 0.5954], ["O", 0.8539, 0.5863, 0.0651], ["Zr", 0.4131, 0.1603, 0.2038], ["O", 0.2524, 0.6655, 0.9651], ["O", 0.5148, 0.9148, 0.4928], ["O", 0.397, 0.5124, 0.7862], ["O", 0.5534, 0.7044, 0.7421], ["O", 0.6854, 0.1879, 0.5078], ["O", 0.172, 0.9737, 0.7859], ["Zr", 0.8997, 0.8873, 0.3437], ["O", 0.8676, 0.7616, 0.7129], ["O", 0.3751, 0.0611, 0.0337], ["O", 0.3091, 0.2983, 0.2101], ["Zr", 0.6829, 0.3072, 0.0325], ["Zr", 0.3263, 0.479, 0.6155], ["Si", 0.2585, 0.0319, 0.6928], ["O", 0.1083, 0.5847, 0.1276], ["O", 0.8778, 0.1852, 0.3427], ["O", 0.2787, 0.2695, 0.8651], ["O", 0.9072, 0.8255, 0.4992], ["O", 0.6424, 0.4489, 0.9194], ["O", 0.3712, 0.0907, 0.7623], ["Zr", 0.4717, 0.7039, 0.1672]]}, "structure_after_r2scan": {"lattice_angstrom": [[11.471, -0.145, 0.086], [-0.145, 11.387, -0.084], [0.086, -0.084, 11.661]], "sites_fractional": [["O", 0.5577, 0.5042, 0.6201], ["O", 0.558, 0.937, 0.8428], ["O", 0.935, 0.1422, 0.9], ["O", 0.8607, 0.3259, 0.0168], ["O", 0.7057, 0.4076, 0.3729], ["O", 0.1889, 0.5866, 0.6397], ["Si", 0.3806, 0.2275, 0.7798], ["Zr", 0.9548, 0.6018, 0.1957], ["Zr", 0.8075, 0.224, 0.6136], ["Si", 0.233, 0.5651, 0.0648], ["Si", 0.6702, 0.5122, 0.2822], ["Si", 0.6392, 0.8517, 0.5008], ["Zr", 0.5744, 0.4002, 0.7663], ["O", 0.7806, 0.6003, 0.3119], ["O", 0.7062, 0.1543, 0.9381], ["O", 0.3323, 0.5711, 0.1696], ["Zr", 0.533, 0.0736, 0.9477], ["O", 0.6013, 0.9843, 0.072], ["O", 0.7406, 0.2166, 0.1891], ["Zr", 0.6338, 0.9216, 0.2185], ["O", 0.3918, 0.8279, 0.0713], ["O", 0.5063, 0.3048, 0.3025], ["Zr", 0.6916, 0.8525, 0.7779], ["Si", 0.9922, 0.1398, 0.4186], ["O", 0.81, 0.9996, 0.2229], ["O", 0.2954, 0.7727, 0.7775], ["O", 0.9693, 0.7654, 0.2441], ["O", 0.1048, 0.2245, 0.4003], ["O", 0.9583, 0.1523, 0.1232], ["O", 0.0926, 0.2815, 0.9975], ["Zr", 0.4078, 0.6699, 0.8603], ["Zr", 0.0453, 0.4756, 0.6723], ["O", 0.5578, 0.0751, 0.2903], ["Zr", 0.8667, 0.4926, 0.4434], ["O", 0.9544, 0.6083, 0.553], ["O", 0.3163, 0.9898, 0.2267], ["O", 0.646, 0.7405, 0.1423], ["O", 0.7154, 0.3436, 0.7102], ["Si", 0.1804, 0.3548, 0.9152], ["O", 0.9782, 0.4828, 0.3256], ["O", 0.255, 0.4422, 0.9987], ["O", 0.6984, 0.8993, 0.617], ["O", 0.1804, 0.371, 0.6023], ["Zr", 0.6938, 0.6085, 0.0174], ["O", 0.2055, 0.1343, 0.6216], ["O", 0.676, 0.4645, 0.1484], ["O", 0.0011, 0.7551, 0.8924], ["Si", 0.3122, 0.9422, 0.0933], ["O", 0.9434, 0.1357, 0.5465], ["O", 0.2735, 0.7975, 0.4253], ["Si", 0.81, 0.085, 0.8646], ["O", 0.0836, 0.7901, 0.6295], ["O", 0.5329, 0.2226, 0.0822], ["Zr", 0.3867, 0.4307, 0.2878], ["O", 0.6221, 0.7073, 0.5177], ["O", 0.4051, 0.3109, 0.6685], ["O", 0.9142, 0.3808, 0.57], ["O", 0.784, 0.1088, 0.733], ["O", 0.5095, 0.6385, 0.9972], ["O", 0.5346, 0.5569, 0.2894], ["Si", 0.8536, 0.1367, 0.2124], ["O", 0.1099, 0.4195, 0.8189], ["O", 0.5049, 0.2451, 0.8466], ["O", 0.7998, 0.9456, 0.8807], ["O", 0.762, 0.6997, 0.8788], ["O", 0.4001, 0.6483, 0.5784], ["Zr", 0.2444, 0.2373, 0.492], ["Zr", 0.2511, 0.7615, 0.5906], ["Zr", 0.6492, 0.2245, 0.3481], ["Zr", 0.1602, 0.8271, 0.8863], ["O", 0.015, 0.0116, 0.3622], ["O", 0.1895, 0.9112, 0.0338], ["Si", 0.9622, 0.231, 0.0068], ["Zr", 0.3746, 0.9395, 0.4008], ["O", 0.4841, 0.8368, 0.2795], ["Si", 0.9552, 0.7477, 0.5945], ["O", 0.7144, 0.8755, 0.3822], ["Si", 0.5384, 0.6438, 0.6122], ["O", 0.9319, 0.5589, 0.7828], ["O", 0.3493, 0.1243, 0.4032], ["O", 0.3373, 0.4108, 0.4489], ["Si", 0.8971, 0.6865, 0.8258], ["O", 0.3038, 0.9357, 0.5966], ["O", 0.8555, 0.5971, 0.0618], ["Zr", 0.4113, 0.1608, 0.2066], ["O", 0.2546, 0.6662, 0.9678], ["O", 0.5144, 0.9108, 0.4915], ["O", 0.3988, 0.5156, 0.7881], ["O", 0.5552, 0.7076, 0.7397], ["O", 0.6829, 0.1897, 0.5043], ["O", 0.1705, 0.9687, 0.7878], ["Zr", 0.8994, 0.8835, 0.3405], ["O", 0.8687, 0.7615, 0.7075], ["O", 0.3742, 0.0619, 0.0378], ["O", 0.3072, 0.2985, 0.2128], ["Zr", 0.6857, 0.3111, 0.0376], ["Zr", 0.3267, 0.4753, 0.6215], ["Si", 0.2566, 0.0277, 0.6934], ["O", 0.1076, 0.5749, 0.1229], ["O", 0.8816, 0.1892, 0.3412], ["O", 0.2722, 0.2664, 0.8569], ["O", 0.904, 0.8187, 0.4927], ["O", 0.6454, 0.449, 0.9241], ["O", 0.3711, 0.0868, 0.7603], ["Zr", 0.4695, 0.7046, 0.1642]]}, "run_times": ["r²SCAN and HSE06 on the channel in our DFT code, 2 runs (3 to 12 atoms): 24 to 45 s each on 16 vCPUs (AMD EPYC, Intel Xeon).", "melt, quench and vibrations of the glass with PET-MAD, 6 runs (105 atoms): 1,181 to 1,304 s each on 4 vCPUs (Intel Xeon).", "r²SCAN relaxation of the glass in our DFT code, 6 runs (105 atoms): 92 to 478 s each on 16 vCPUs (AMD EPYC, Intel Xeon).", "levels of the glass in our DFT code, once with HSE06 and twice with dielectric-dependent PBE0, 6 runs (105 atoms): 206 to 408 s each on 16 vCPUs (AMD EPYC, Intel Xeon).", "melt and quench of the film with PET-MAD, 16 runs (138 atoms): 1,453 to 2,209 s each on 4 vCPUs (AMD EPYC, Intel Xeon).", "relaxation of the sheet on the film with PET-MAD and D3, 16 runs (174 atoms): 451 to 683 s each on 4 vCPUs (AMD EPYC).", "r²SCAN+rVV10 relaxation of the stack in our DFT code, 16 runs (174 atoms): 61 to 238 s each on 16 vCPUs (AMD EPYC, Intel Xeon)."]}